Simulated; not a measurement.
{"fragment": "MoH2Cp2", "formula": "MoC10H12", "covered_by": "(Cp)*, 2 in the cell, or 1.1 a nm²", "abbreviations": {"Cp": "cyclopentadienyl, C5H5"}, "face": "Mo(110)", "about": "Part of a network of reactions for the thermal atomic layer deposition of Mo on itself. The slab was cut from the crystal at rev-vdW-DF2's lattice (a = 3.149 Å), and is 6.7 Å thick, with its lowest 50% of atoms held. In rev-vdW-DF2's tests of this slab with Cl, CO and an adatom, a finer k-mesh than the energies' moved an energy of adsorption by up to 0.03 eV (1.5%), a wider cell (where the site was the same) by 0.02 eV (0.8%), and more held layers by 0.02 eV (0.9%), where the percentages are of those energies' mean size. ", "method": "Plane-wave PAW DFT in our DFT code. rev-vdW-DF2 made the structures and vibrations, from starts that learned potentials proposed, and r²SCAN+rVV10, optB88-vdW and RPBE are single points on those structures. optB88-vdW is close kin to rev-vdW-DF2, so their agreement shows little. RPBE has no dispersion, so it binds large fragments too weakly, to the slab and to each other. A star marks what is adsorbed. Energies are electronic, with no zero-point energy unless they say so. PET-MAD ran with D3 dispersion. The slab is Mo100, with its lowest 50 atoms held, in a cell of 1.75 nm² by 25 Å, with a dipole correction. Its k-mesh is 2×2 shifted for structures and 3×3 for energies, which are extrapolated from a Gaussian smearing of 0.2 eV. Each energy had a search for lower electronic states. rev-vdW-DF2's also tested for a magnet, and the other methods have spin only where it found one. In a bond or a structure the slab's atoms are marked (s) and the layer's (l), and z is from the slab's highest atom under the layer alone. Atoms count as bonded within 1.22 times the sum of their covalent radii plus 0.1 Å, and hollows of different stacking aren't told apart. Wavenumbers are with the slab held still, so by the reduced mass the stretch of a bond to one of its atoms is too low, by up to about half where that atom is much the lighter. The layer is held still too, so the stretch of a heavy atom's bond to one of its light atoms can be several times too low. The layer's copies are spectators, and whatever the equation names is added to them. Every structure has that same count, which stay whole on the slab but are arranged anew, and its energy is taken against the layer alone, as its own search arranged it, which needn't be the lowest way. What is added can squeeze the spectators into the rest of a small cell, which can cost more than on a wide face at this coverage. Only a metal atom that is added, bare or in a complex, may bond to spectators, and not if one of its ligands is their like. Any other bond to one counts as another species, and so as another step. Whether such a layer would form, or last at a process's temperature, isn't tested here.", "the_layer_alone_in_rev-vdW-DF2": {"copies_by_their_bonds": {"C to 1 Mo; C to 2 Mo (×4)": 2}}, "known_errors": ["Against 9 binding energies of H, O and small molecules on Ru, Rh and Ir, derived from measurements, the mean absolute error was 0.33 eV (29% of the mean size) in rev-vdW-DF2, 0.49 (43%) in r²SCAN+rVV10, 0.33 (29%) in optB88-vdW and 0.29 (25%) in RPBE. In rev-vdW-DF2, all of them were too strong. RPBE's error is mostly that of NH₃ and two alkanes, which it binds too weakly or not at all. In rev-vdW-DF2, 7 differences between them of over 0.2 eV (0.61 on average) were 25% off, and 100% had the right sign. So rev-vdW-DF2 missed our pass mark (0.2 eV and 25%, with differences under 50% off and 85% right in sign). Trends between faces are barely tested. No measured case had a halogen, a precursor or a large ligand, or was on Mo or a compound.", "In all 26 whole reactions that were checked against tabulated enthalpies (of metal halides, carbonyls and RuO₄), all four methods put the way from the gaseous precursor to the film too far uphill, by a mean 1.6 to 1.9 eV a molecule (47% to 57% of the mean size). Their spread doesn't show this error, and how it's shared among the steps is unknown.", "That check is of clean faces. Among spectators only two values were checked, water's binding among O on Ru and CO's barrier to burning among O on Rh (with 0.44 of a layer, against the measured 0.5), and the mean absolute error was 0.18 eV (20% of the mean size) in rev-vdW-DF2, 0.33 (37%) in r²SCAN+rVV10, 0.18 (21%) in optB88-vdW and 0.27 (30%) in RPBE. These are too few for a pass.", "A lower arrangement may exist. A fragment that is no step's reactant has seldom had such a start.", "Of 161 random states and tops on covered faces, a search twice as long from another seed found one lower by over 0.1 eV for 29 (18%), by 1.12 eV at most, and only a higher one for 25. It found one for 1 of the 2 that had none.", "In 14 random cases with no spin in the narrower cells, VASP's r²SCAN+rVV10 gave the saddles' heights over their two ends within 0.008 eV of this program's on average (1.0% of their mean size), and 0.04 eV at worst."], "search": "The learned potential PET-MAD relaxed 56 starts, and then 48 changes to the lowest. The starts brought the free molecule down onto the layer or into a hole in it, or took its poses from the clean face, so a lower form may lie behind a barrier. One more had DFT's state on the clean face, held while the spectators settled. Some were set aside, as it broke up (8 starts). Another learned potential relaxed the lowest again. DFT relaxed 6 of the proposed structures. The given state is from one that was taken from the path of a step.", "reaction": "MoH2Cp2(g) → MoH2Cp2*", "its_energy_eV": {"covered": {"rev-vdW-DF2": -4.31, "r²SCAN+rVV10": -4.71, "optB88-vdW": -4.13, "RPBE": -1.82, "range": "2.89 eV, 77% of their mean size (0.58 eV without RPBE)", "signs": "agree"}, "clean": {"rev-vdW-DF2": -4.62, "r²SCAN+rVV10": -5.03, "optB88-vdW": -4.42, "RPBE": -2.34}}, "rise_from_the_clean_face_eV": {"rev-vdW-DF2": 0.31, "r²SCAN+rVV10": 0.31, "optB88-vdW": 0.29, "RPBE": 0.53, "range": "0.24 eV, 67% of their mean size (0.02 eV without RPBE)", "signs": "agree"}, "entrance": "PET-MAD pressed the molecule through the layer onto the slab and lifted it off in several ways, and DFT relaxed only the highest point of the lowest one or two, with the height of its centre held and springs that keep its bonds from stretching far, which can raise it. A point whose layer then moved by over 0.8 Å is passed over, so the easiest way in may be lower. It lay 5.4 Å from the slab, and at -0.34 eV against the free molecule in rev-vdW-DF2. So no clear barrier over the gas was seen, but the potential may hide one further in.", "in_rev-vdW-DF2": {"bonded": "Mo to 4 Mo; C to 1 Mo (×3); C to 2 Mo (×3); H to 1 Mo (×2)", "bonded_on_the_clean_face": "Mo to 4 Mo; C to 2 Mo (×4); C to 1 Mo; H to 1 Mo (×2)", "bonds_to_the_slab_Å": {"Mo1–Mo(s)": [2.7, 2.72, 2.9, 3.16], "C2–Mo(s)": [2.65], "C12–Mo(s)": [2.16], "C14–Mo(s)": [2.33, 2.58], "C16–Mo(s)": [2.33, 2.63], "C18–Mo(s)": [2.3], "C20–Mo(s)": [2.35, 2.59], "H22–Mo(s)": [1.93], "H23–Mo(s)": [1.92]}, "own_bonds_Å": {"Mo1–C2": 2.33, "Mo1–C4": 2.33, "C2–C4": 1.43, "Mo1–C6": 2.31, "C4–C6": 1.43, "Mo1–C8": 2.31, "C6–C8": 1.44, "Mo1–C10": 2.33, "C2–C10": 1.43, "C8–C10": 1.43, "Mo1–C12": 2.44, "Mo1–H13": 2.08, "C12–C14": 1.49, "C14–C16": 1.49, "C16–C18": 1.49, "C12–C20": 1.49, "C18–C20": 1.48, "Mo1–H22": 1.84, "Mo1–H23": 1.85}, "bader_charge_e": -1.61, "bader_charges_e": {"Mo1": 0.84, "C2": -0.21, "C4": -0.11, "C6": -0.14, "C8": -0.14, "C10": -0.12, "C12": -0.32, "C14": -0.25, "C16": -0.26, "C18": -0.25, "C20": -0.24}, "work_function_eV": {"the_layer_alone": 4.06, "with_it": 3.48}, "wavenumbers_cm-1": "55 67 98 106 109 130 151 185 220 267 282 320 335 351 409 529 537 556 568 578 618 696 699 732 746 764 778 799 805 807 826 836 851 870 894 914 916 941 966 976 1006 1017 1020 1042 1086 1102 1131 1142 1183 1190 1211 1240 1271 1274 1319 1332 1342 1382 1390 2583 2708 3011 3016 3025 3036 3124 3127 3137 3148", "to_the_nearest_spectators_Å": ["H21–H(l) 2.13", "H22–H(l) 2.41"], "structure_Å": "Mo1 0.00 0.00 2.09; C2 1.86 -1.28 2.66; H3 2.64 -1.80 2.06; C4 2.01 0.01 3.27; H5 2.80 0.72 3.04; C6 0.94 0.19 4.20; H7 0.79 1.07 4.82; C8 0.13 -0.99 4.18; H9 -0.75 -1.17 4.79; C10 0.71 -1.90 3.24; H11 0.34 -2.89 2.99; C12 -1.98 1.42 2.17; H13 -1.47 1.05 3.11; C14 -3.39 1.00 1.96; H15 -3.72 0.07 2.43; C16 -4.27 2.21 1.97; H17 -5.16 2.19 2.61; C18 -3.37 3.40 1.97; H19 -3.62 4.26 2.59; C20 -1.98 2.89 1.95; H21 -1.16 3.47 2.39; H22 -1.44 -1.08 1.71; H23 0.55 1.72 1.72; Mo(s) 1.95 -1.37 0.02; Mo(s) 1.14 1.22 -0.04; Mo(s) -0.78 -1.47 -0.06; Mo(s) -1.68 1.17 0.04; Mo(s) -4.42 1.19 -0.12; Mo(s) -5.26 3.70 0.05; Mo(s) -2.58 3.76 -0.15; H(l) -1.33 5.57 2.71; H(l) -2.05 -3.19 2.69"}, "doubts": ["Some of these results are doubtful; see the notes after them."], "notes_on_the_results": {"doubts": ["MoH2Cp2* has a ring that lies on the surface, and holds its Mo by only one carbon, so it's well on the way to splitting.", "On PET-MAD 8 of 56 starts of MoH2Cp2* broke up, so it may split where it reaches the slab, as most of those starts put it in a ready hole in the layer. Its state is only the lowest that stayed whole.", "MoH2Cp2* on the clean face has a ring that lies on the slab, and holds its Mo by only one carbon, so it's well on the way to splitting.", "In rev-vdW-DF2 2 of 5 starts of MoH2Cp2* on the clean face didn't stay as they were. The lowest of those became MoH2(cyclo[CCHCHCHCH])(Cp)* + H*, 0.69 eV below the given state, which may be short-lived.", "On PET-MAD 19 of 64 starts of MoH2Cp2* on the clean face broke up, so it may split as it lands. Its state is only the lowest that stayed whole."]}, "run_times": ["a search for a fragment's layers with the learned potential PET-MAD (190 atoms): 2,971 s on 16 vCPUs (AMD EPYC).", "anneals by molecular dynamics, and relaxations with a learned potential, and not DFT (120 atoms): 97 s on one shared H100.", "relaxations with a learned potential, and not DFT, 2 runs (120 to 143 atoms): 1 to 2 s each on one shared H100.", "rev-vdW-DF2 relaxation of a slab in our DFT code, 10 runs (120 to 143 atoms): 166 to 1,719 s each on 16 vCPUs (AMD EPYC, Intel Xeon).", "rev-vdW-DF2 single point on a slab in our DFT code, with a search for lower electronic states, 4 runs (120 to 143 atoms): 59 to 702 s each on 16 vCPUs (AMD EPYC, Intel Xeon).", "a search for a fragment's poses with the learned potential PET-MAD (123 atoms): 732 s on 16 vCPUs (AMD EPYC).", "a search for a fragment's poses among spectators with the learned potential PET-MAD (143 atoms): 1,482 s on 16 vCPUs (AMD EPYC).", "a search for spectators' places around a held fragment with the learned potential PET-MAD (143 atoms): 114 s on 16 vCPUs (AMD EPYC).", "r²SCAN+rVV10 single point on a slab in our DFT code, with a search for lower electronic states, 4 runs (120 to 143 atoms): 259 to 884 s each on 16 vCPUs (AMD EPYC, Intel Xeon).", "optB88-vdW single point on a slab in our DFT code, with a search for lower electronic states, 4 runs (120 to 143 atoms): 110 to 291 s each on 16 vCPUs (AMD EPYC, Intel Xeon).", "RPBE single point on a slab in our DFT code, with a search for lower electronic states, 4 runs (120 to 143 atoms): 79 to 295 s each on 16 vCPUs (AMD EPYC, Intel Xeon).", "rev-vdW-DF2 force constants of an adsorbate by finite differences in our DFT code, 4 runs (143 atoms): 1,176 to 1,470 s each on 16 vCPUs (AMD EPYC).", "rev-vdW-DF2 relaxation with a molecule's height held in our DFT code, with the learned potential PET-MAD choosing the steps, 2 runs (143 atoms): 1,559 to 2,114 s each on 16 vCPUs (Intel Xeon).", "a run of our DFT code that needed more memory, 2 runs (120 to 143 atoms): 225 to 1,087 s each on 16 vCPUs (AMD EPYC, Intel Xeon).", "rev-vdW-DF2 single point on a slab in our DFT code, with a search for lower electronic states, 2 runs (120 to 143 atoms): 365 to 847 s each on 32 vCPUs (Intel Xeon)."]}